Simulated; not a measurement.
{"formula": "ScNiPt6", "space_group": "P4/mmm", "property": "electric field gradients and quadrupole couplings", "method": {"name": "r²SCAN", "program": "our DFT code", "known_error": "These runs use our DFT code's usual PAW data, as the ground state did."}, "notes": ["The gradients are for atoms at rest. Vzz is the tensor's principal value of largest size. A coupling is the size of eQVzz/h, for the isotope's tabulated quadrupole moment Q (Stone, IAEA, INDC(NDS)-0833, 2021). A site's number counts its element's sites in the structure's order.", "Spin–orbit coupling is left out, which can move the gradients at and beside Pt. In our tests it moved some heavy elements' by next to nothing, and Bi's in Bi₂Se₃ by over half.", "The gradients are those of the magnetic state, whose order, uneven filling of the orbitals or slight distortion can give a site a gradient or an asymmetry that the structure's symmetry forbids. Where it makes a site's atoms differ, the largest is given. An NQR line leaves out the hyperfine field of that order, which would split it.", "The remaining notes are on the crystal's structure and ground state.", "r²SCAN can give a metal moments that are too large, or that the real one lacks, and can choose the wrong order."], "caution": "Some of these results are doubtful; see the notes after them.", "values": {"sites": {"Sc": {"Vzz_1e21_V_per_m2": -0.55, "asymmetry": 0.02, "isotope": "45Sc", "quadrupole_coupling_size_MHz": 2.92, "highest_NQR_line_MHz": 0.626}, "Ni": {"Vzz_1e21_V_per_m2": 2.64, "asymmetry": 0.95, "isotope": "61Ni", "quadrupole_coupling_size_MHz": 10.3, "highest_NQR_line_MHz": 5.88}, "Pt1": {"Vzz_1e21_V_per_m2": -15.6, "asymmetry": 0.05, "Vzz_axis": "along c"}, "Pt2": {"Vzz_1e21_V_per_m2": -1.7, "asymmetry": 0.11, "Vzz_axis": "along c"}, "Pt3": {"Vzz_1e21_V_per_m2": -4.63, "asymmetry": 0.29, "Vzz_axis": "at right angles to c"}}}, "structure": {"cell": {"a": 3.913, "c": 7.879}, "sites": [["Sc", "1a", 0, 0, 0], ["Ni", "1b", 0, 0, 0.5], ["Pt", "1c", 0.5, 0.5, 0], ["Pt", "1d", 0.5, 0.5, 0.5], ["Pt", "4i", 0, 0.5, 0.2562]], "relaxed_in": "r²SCAN", "starting_structure": "a calculated one from the Alexandria database"}, "ground_state": {"method": "r²SCAN", "program": "our DFT code", "energy_above_hull_meV_per_atom": 21, "magnetic_order": "antiferromagnetic"}, "notes_on_the_results": {"notes": ["At Pt2, a coarser mesh of k-points changes the gradient by 7%.", "By Löwdin's projections in our DFT code, Pt1's d orbitals hold 8.98 electrons, and dxy + dx²−y² − (dxz + dyz)/2 − dz² is +0.07, with z along the axis of Vzz; Pt2's d orbitals hold 8.96 electrons, and dxy + dx²−y² − (dxz + dyz)/2 − dz² is +0.07, with z along the axis of Vzz; Pt3's d orbitals hold 8.98 electrons, and dxy + dx²−y² − (dxz + dyz)/2 − dz² is +0.09, with z along the axis of Vzz. These counts move charge from anions to cations, so they compare only between sites with like neighbours, and to about 0.03 electron. A positive imbalance makes Vzz more positive, but uneven p orbitals, which aren't counted, often outweigh it.", "The gradient at Pt1, Pt2 and Pt3 is what is left of large parts that cancel.", "The gradient at Ni is less sure than the known error says. In our repeats of gradients over 0.3 × 10²¹ V/m² that passed our other checks, our DFT code's and VASP's sizes differed by over a quarter at 17 of 48 sites of Ni, against 4% of the sites of most other elements.", "At Sc and Ni, a coarser mesh of k-points may change the gradient by up to a quarter, or by 0.04 × 10²¹ V/m² where it is small.", "We haven't compared a gradient at Pt1, Pt2 and Pt3 with measurement, so the known error doesn't cover it.", "Where the asymmetry is near 1, Vzz's sign and axis say little."]}, "run_times": {"this_property": ["Our DFT code, r²SCAN single point with electric field gradients (16 atoms, 792 k-points, spin-polarised): 5.3 min on 16 vCPUs (Intel Xeon).", "Our DFT code, r²SCAN single point with electric field gradients on a coarser k-mesh as a check (16 atoms, 400 k-points, spin-polarised): 3.7 min on 16 vCPUs (Intel Xeon).", "Our DFT code, r²SCAN single point (16 atoms, 400 k-points, spin-polarised): 74 s on 16 vCPUs (AMD EPYC).", "Together these used 2.7 vCPU-hours."]}}